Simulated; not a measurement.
{"formula": "W2CoRh", "space_group": "P4/mmm", "property": "orbital make-up of the electronic states", "method": {"name": "r²SCAN, with Löwdin's projections of the states", "program": "our DFT code", "known_error": "In our tests on 61 crystals, our DFT code and VASP agreed within 0.05 eV on a centre and 1 point on a share nine times in ten, but another choice of orbitals often changes a share by 10 to 60% of itself, and typically moves a centre by 0.1 eV, or by 0.3 for an early metal's d and 0.7 for a metal's p."}, "notes": ["Our DFT code projects the states on free atoms' orbitals, made orthogonal by Löwdin's method, and our own script averages over energy, so counts and shares are approximate.", "A shell's centre is the mean energy of the middle 80% of its filled states, over all its element's atoms, and its marks are the means around their 10% and 90% points. Its count includes its share of the bonds, so a formally empty shell has one too.", "Energies are from the Fermi level, and states are counted down to −12 eV, or −17 for W 5d. A shell may have gaps between its marks, so its centre is a mean and needn't be a level. Weight in a distant band can pull a mark far out, and the centre too.", "Densities of states are of both spins, and are converged to about 5%, except beside narrow peaks and in dips. Those at the Fermi level are averaged over about 0.1 eV, so beside a steep edge they take in its tail.", "The rest of the states lies in shells that aren't named, such as most elements' outer s, or in no orbital, as between the atoms. Most metals' empty p shells aren't projected on, so their neighbours' counts and shares take in part of that weight.", "These states are calculated without spin–orbit coupling, which would split W 5d.", "The remaining notes are on the crystal's structure and ground state.", "r²SCAN puts the magnetic metals Cr, Fe and Co too low in energy beside many of their compounds, so one that has been made can seem unstable, most of all where that element is among its competing phases.", "r²SCAN can give a metal moments that are too large, or that the real one lacks, and can choose the wrong order."], "values": {"filled_shells": {"W 5d": {"electrons_per_atom": 5.0, "centre_eV": -3.04, "lower_mark_eV": -5.5, "upper_mark_eV": -0.7}, "Co 3d": {"electrons_per_atom": 7.7, "centre_eV": -2.75, "lower_mark_eV": -4.6, "upper_mark_eV": -1.1}, "Rh 4d": {"electrons_per_atom": 8.2, "centre_eV": -3.21, "lower_mark_eV": -5.4, "upper_mark_eV": -1.0}}, "states_at_the_fermi_level_per_eV_per_atom": 0.45, "mean_states_per_eV_per_atom_in_ranges_from_the_fermi_level": {"−1.5 to 0 eV": 0.94, "−0.3 to 0 eV": 0.53, "0 to 0.3 eV": 0.42, "0 to 1.5 eV": 0.75}, "shares_at_the_fermi_level_percent": {"W 5d": 51, "Rh 4d": 21, "Co 3d": 17, "the rest": 11}, "states_at_the_fermi_level_per_eV_per_atom_of_its_element": {"W 5d": 0.47, "Co 3d": 0.31, "Rh 4d": 0.38}}, "structure": {"cell": {"a": 2.718, "c": 7.55}, "sites": [["W", "2g", 0, 0, 0.2388], ["Co", "1c", 0.5, 0.5, 0], ["Rh", "1d", 0.5, 0.5, 0.5]], "relaxed_in": "r²SCAN", "starting_structure": "a calculated one from the Alexandria database"}, "ground_state": {"method": "r²SCAN", "program": "our DFT code", "energy_above_hull_meV_per_atom": 95, "magnetic_order": "antiferromagnetic"}, "notes_on_the_results": {"notes": ["Within 1.5 eV of the Fermi level the density of states, per eV and atom and averaged over about 0.1 eV, is highest (1.23) at −1.40 eV. Within 1.5 eV of the Fermi level it is lowest (0.38) at +0.55 eV."]}, "run_times": {"this_property": ["Our DFT code, r²SCAN single point with density of states (8 atoms, 10×10×10 k-mesh, 18×18×18 k-mesh for the density of states, spin-polarised): 39 s on 16 vCPUs (AMD EPYC)."]}}